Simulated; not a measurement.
{"material": "amorphous SiO₂/largely crystalline HfO₂ with an oxide layer of 50% La and 50% Sm", "family": "dipole layers between amorphous silica and largely crystalline hafnia", "design": {"dopant": "La", "codopant": "Sm", "share": 50}, "added_cations_1e14_per_cm2": {"La": 3.63, "Sm": 3.63}, "method": "Learned potentials made this structure. NEP89 quenched the two films, and PET-MAD relaxed them, and then, with every mass set to 25 u, melted the middle of the stack at 5000 K, held it at 3200 K for 4.5 ps, cooled it to 1400 K in 9 ps and then to 100 K, and relaxed it. r²SCAN in our DFT code at 500 eV (PAW, Γ point, dipole correction) then relaxed it for up to 12 steps, towards 0.12 eV/Å. Atoms tagged 0 stayed where the potentials put them, and those tagged 2 moved as one body. The undoped stacks' and crystalline oxides' values were calculated beforehand in our DFT code, with the same PAW files. A threshold shift is the vacuum step of a blank, which is the same stack with a layer of HfO₂, less this stack's. The learned potential is poor for open 4f shells, so it melted Y in place of Sm, and only the DFT relaxation tells the two apart. There Sm is trivalent, with its 4f electrons held in the core, so their levels are left out of the gap.", "check_against_measurements": "This method missed its check: for six elements, differences between mean shifts were 0.32 V off, where 0.25 was allowed and predicting no change gives 0.44. That supports a large change's direction, and not its size. The other quantities are unchecked. No measured shift was compared for Sm.", "limits": "There is no silicon channel, gate metal or fixed charge, and the layer was put at the interface by hand. The potentials have no explicit long-range electrostatics. PET-MAD's energies favour large dipoles more than r²SCAN's do, so it probably exaggerates differences between layers. The slab's free faces can set its gap. The melt's height is fixed by an assumed volume for each oxide, which the added thickness mostly repeats.", "note": "This is one small glass. Its step scatters from glass to glass by 0.6 to 1.2 V, depending on the layer, so only the mean of many is a prediction. A state's shares are as our DFT code divides it among the atoms, and another division would give other shares.", "caution": "Some of these results are doubtful; see the notes after them.", "zero_of_the_shifts": "The blank only adds HfO₂ to HfO₂, which should shift nothing, yet its vacuum step lies 0.26 ± 0.05 V from that of the stack with no layer, for an unknown cause. So the zero of these shifts is unsure by about that much, and those from the blank were mostly more negative than the measured ones.", "threshold_shift_of_all_cells_V": {"mean": -0.546, "standard_error": 0.072, "cells": 128, "mean_from_the_stack_with_no_layer": -0.282}, "r2SCAN": {"vacuum_step_hafnia_less_silica_eV": -1.454, "slab_gap_eV": 4.261, "highest_filled_state_shares": {"O": 0.95, "Si": 0.0, "Hf": 0.05, "Sm": 0.0, "La": 0.0}, "lowest_empty_state_shares": {"O": 0.39, "Si": 0.0, "Hf": 0.51, "Sm": 0.01, "La": 0.09}, "threshold_shift_V": -0.139, "largest_force_left_eV_per_angstrom": 0.116, "dopants": {"La": {"effective_coordination_number": 5.46, "oxygen_bond_angstrom": 2.423, "share_of_its_oxygens_on_Si": 0.4, "share_of_its_oxygens_on_Hf": 0.65}, "Sm": {"effective_coordination_number": 5.42, "oxygen_bond_angstrom": 2.344, "share_of_its_oxygens_on_Si": 0.35, "share_of_its_oxygens_on_Hf": 0.7}}, "Si_O_Si_bridges": 42, "oxygens_on_one_Si": 12, "O_O_bonds": 0}, "structure_from_the_learned_potentials": {"cell_angstrom": [10.5, 10.5, 29.0], "elements": "O O O Si O Si O Si O O O Si Si O Si O Si O O Si O O O Si Si O O O Si Si O Si O Si O Si O Si O Si O O Si O Si O O O O Si O O O O O O O O O O Si O Si O Si O O O O O Si O O O O O Hf O Hf Hf Hf Hf O O O O Hf O O Hf O O Hf O O Hf O O Hf O O O Hf O O O O Hf O Hf Hf O O O Hf O Hf O Hf O Hf O O Hf O O O O O O O O O O Hf Hf O Hf O Hf O O Hf O Sm O O O La Sm La O O O Sm O O O Sm O La La O O", "tags": "00010110010111000001011011011100011010101001101101001010110000110101000111112111221121212222221222112111212122122211121211122221211211212212211211111111111111111111", "positions_angstrom": [[5.747, 2.725, 7.434], [1.735, 3.892, 5.465], [0.318, 4.396, 7.612], [6.406, 2.934, 8.952], [6.294, 5.914, 7.294], [4.954, 4.443, 11.305], [1.824, 4.162, 9.711], [0.259, 4.372, 5.984], [9.318, 0.576, 5.204], [6.483, 7.228, 12.104], [5.131, 6.697, 5.198], [9.74, 9.017, 11.067], [0.65, 5.021, 9.063], [4.73, 9.474, 15.488], [8.843, 1.992, 5.864], [10.344, 5.91, 5.581], [7.461, 5.685, 8.396], [9.013, 8.357, 5.844], [1.593, 8.544, 7.568], [5.854, 7.123, 10.588], [6.5, 4.325, 5.243], [5.354, 8.516, 9.885], [10.455, 9.307, 12.452], [5.953, 2.95, 5.845], [1.382, 8.152, 9.097], [6.228, 4.608, 12.326], [3.918, 0.04, 8.43], [9.851, 4.96, 10.13], [9.748, 6.029, 11.394], [4.13, 8.894, 8.843], [9.634, 3.344, 5.374], [9.035, 6.769, 6.046], [1.346, 0.962, 8.236], [3.225, 9.964, 15.168], [3.757, 3.892, 12.251], [6.416, 5.857, 5.665], [0.327, 9.107, 9.843], [2.049, 9.017, 6.085], [7.178, 1.665, 9.678], [10.226, 0.905, 8.267], [7.062, 6.493, 9.712], [4.352, 7.884, 7.537], [3.193, 3.701, 6.193], [1.0, 6.602, 9.055], [7.093, 5.888, 12.873], [0.735, 9.336, 5.228], [2.849, 8.427, 9.739], [4.678, 5.974, 10.719], [9.304, 1.963, 7.433], [8.422, 1.116, 10.598], [8.743, 6.346, 7.618], [9.842, 10.011, 7.54], [3.317, 1.113, 15.401], [4.4, 3.028, 5.28], [8.435, 9.997, 10.808], [3.531, 5.275, 6.674], [5.297, 3.463, 10.032], [2.072, 9.751, 16.352], [7.236, 1.981, 5.529], [2.794, 10.474, 6.192], [9.833, 9.723, 5.94], [7.792, 6.409, 5.09], [9.17, 1.833, 13.559], [0.326, 2.017, 13.412], [3.943, 6.858, 6.3], [8.516, 1.877, 12.043], [7.516, 4.09, 8.713], [9.242, 7.486, 10.958], [2.828, 7.73, 5.487], [3.059, 2.506, 7.316], [2.815, 0.906, 7.545], [8.637, 5.541, 12.475], [2.255, 2.378, 20.282], [6.048, 0.769, 19.36], [3.787, 6.278, 14.664], [9.282, 2.876, 20.285], [0.492, 5.657, 23.48], [8.949, 3.191, 14.478], [9.94, 7.095, 16.491], [0.326, 1.617, 19.844], [2.243, 8.322, 22.375], [7.491, 5.658, 23.48], [1.691, 4.451, 13.993], [8.6, 8.086, 19.853], [7.493, 6.91, 21.896], [8.831, 0.54, 19.405], [9.242, 8.321, 22.378], [0.625, 0.103, 18.429], [7.49, 4.186, 22.092], [5.739, 3.07, 22.382], [0.491, 9.436, 22.092], [9.24, 4.51, 23.907], [7.493, 0.406, 23.486], [7.49, 1.659, 21.904], [2.414, 8.303, 20.168], [0.492, 0.405, 23.486], [5.746, 9.758, 23.907], [2.242, 4.508, 23.909], [0.487, 3.438, 15.18], [2.219, 3.38, 16.315], [7.494, 9.439, 22.088], [5.594, 3.064, 20.234], [8.046, 6.21, 19.276], [0.294, 1.376, 16.07], [5.736, 1.702, 23.858], [5.862, 6.114, 19.396], [2.24, 6.95, 23.847], [2.054, 8.896, 18.273], [5.741, 6.953, 23.849], [3.99, 5.658, 23.478], [5.027, 4.417, 18.613], [3.988, 4.184, 22.089], [9.24, 9.757, 23.91], [9.243, 1.7, 23.858], [4.102, 1.506, 19.794], [5.16, 5.017, 16.729], [7.286, 9.562, 19.52], [2.239, 1.698, 23.86], [9.24, 0.34, 17.288], [5.739, 4.512, 23.904], [2.061, 1.464, 17.113], [0.712, 2.733, 18.279], [7.396, 9.738, 17.558], [2.239, 3.067, 22.384], [0.491, 6.909, 21.894], [3.992, 6.91, 21.894], [2.244, 9.756, 23.905], [0.282, 7.436, 14.74], [9.244, 6.951, 23.852], [7.882, 1.926, 17.387], [3.179, 0.24, 18.533], [0.491, 1.658, 21.902], [4.174, 2.552, 18.05], [10.265, 4.965, 16.337], [9.24, 3.07, 22.383], [4.154, 7.19, 19.753], [3.988, 1.659, 21.902], [5.744, 8.322, 22.375], [9.78, 5.42, 19.288], [3.994, 0.405, 23.485], [3.996, 9.438, 22.091], [8.055, 6.612, 17.284], [7.507, 2.343, 19.461], [0.492, 4.185, 22.092], [0.226, 9.81, 14.48], [0.976, 7.214, 17.73], [8.798, 0.527, 14.427], [7.213, 4.143, 18.554], [7.532, 4.188, 16.082], [1.107, 4.914, 18.385], [5.396, 7.252, 15.973], [0.747, 5.958, 12.008], [9.839, 1.33, 9.798], [9.711, 9.128, 16.408], [3.91, 4.072, 14.879], [5.666, 8.557, 20.243], [3.825, 7.968, 17.918], [2.501, 9.245, 13.925], [1.978, 6.905, 13.578], [6.961, 6.038, 14.477], [5.71, 0.96, 16.555], [1.478, 3.533, 11.766], [3.297, 5.37, 19.146], [5.78, 2.817, 15.344]]}, "structure_after_r2SCAN": {"cell_angstrom": [10.5, 10.5, 29.0], "elements": "O O O Si O Si O Si O O O Si Si O Si O Si O O Si O O O Si Si O O O Si Si O Si O Si O Si O Si O Si O O Si O Si O O O O Si O O O O O O O O O O Si O Si O Si O O O O O Si O O O O O Hf O Hf Hf Hf Hf O O O O Hf O O Hf O O Hf O O Hf O O Hf O O O Hf O O O O Hf O Hf Hf O O O Hf O Hf O Hf O Hf O O Hf O O O O O O O O O O Hf Hf O Hf O Hf O O Hf O Sm O O O La Sm La O O O Sm O O O Sm O La La O O", "tags": "00010110010111000001011011011100011010101001101101001010110000110101000111112111221121212222221222112111212122122211121211122221211211212212211211111111111111111111", "positions_angstrom": [[5.747, 2.725, 7.434], [1.735, 3.892, 5.465], [0.318, 4.396, 7.612], [6.401, 2.944, 8.932], [6.294, 5.914, 7.294], [4.904, 4.456, 11.238], [1.848, 4.142, 9.683], [0.259, 4.372, 5.984], [9.318, 0.576, 5.204], [6.462, 7.24, 12.062], [5.131, 6.697, 5.198], [9.593, 8.927, 10.884], [0.664, 4.995, 9.053], [4.765, 9.431, 15.162], [8.843, 1.992, 5.864], [10.344, 5.91, 5.581], [7.461, 5.685, 8.396], [9.013, 8.357, 5.844], [1.593, 8.544, 7.568], [5.815, 7.133, 10.561], [6.5, 4.325, 5.243], [5.336, 8.537, 9.882], [10.144, 9.294, 12.312], [5.953, 2.95, 5.845], [1.381, 8.124, 9.084], [6.15, 4.625, 12.289], [3.918, 0.04, 8.43], [9.821, 4.876, 10.03], [9.715, 5.944, 11.284], [4.12, 8.897, 8.835], [9.634, 3.344, 5.374], [9.035, 6.769, 6.046], [1.346, 0.962, 8.236], [3.273, 9.957, 14.866], [3.716, 3.839, 12.132], [6.416, 5.857, 5.665], [0.315, 9.076, 9.807], [2.049, 9.017, 6.085], [7.127, 1.644, 9.615], [10.226, 0.905, 8.267], [7.005, 6.477, 9.695], [4.352, 7.884, 7.537], [3.193, 3.701, 6.193], [1.019, 6.574, 9.039], [7.074, 5.88, 12.788], [0.735, 9.336, 5.228], [2.84, 8.421, 9.736], [4.616, 6.002, 10.691], [9.304, 1.963, 7.433], [8.329, 1.002, 10.516], [8.743, 6.346, 7.618], [9.842, 10.011, 7.54], [3.338, 1.107, 15.116], [4.4, 3.028, 5.28], [8.299, 9.872, 10.504], [3.531, 5.275, 6.674], [5.28, 3.49, 9.978], [2.14, 9.698, 16.06], [7.236, 1.981, 5.529], [2.794, 10.474, 6.192], [9.833, 9.723, 5.94], [7.792, 6.409, 5.09], [9.045, 1.708, 13.509], [0.187, 1.759, 13.25], [3.943, 6.858, 6.3], [8.317, 1.604, 12.034], [7.516, 4.09, 8.713], [9.208, 7.374, 10.761], [2.828, 7.73, 5.487], [3.059, 2.506, 7.316], [2.815, 0.906, 7.545], [8.584, 5.484, 12.342], [2.226, 2.393, 19.924], [6.044, 0.718, 19.102], [3.84, 6.212, 14.456], [9.279, 2.801, 19.989], [0.476, 5.621, 23.161], [8.928, 3.143, 14.291], [9.954, 7.015, 16.252], [0.281, 1.5, 19.54], [2.227, 8.285, 22.056], [7.475, 5.622, 23.161], [1.628, 4.23, 13.777], [8.631, 8.093, 19.628], [7.476, 6.874, 21.577], [8.832, 0.482, 19.076], [9.225, 8.285, 22.059], [0.634, 0.0, 18.131], [7.474, 4.15, 21.773], [5.722, 3.034, 22.063], [0.474, 9.4, 21.773], [9.224, 4.474, 23.588], [7.477, 0.369, 23.167], [7.473, 1.623, 21.585], [2.388, 8.269, 19.87], [0.475, 0.368, 23.167], [5.73, 9.722, 23.588], [2.225, 4.472, 23.59], [0.446, 3.348, 15.036], [2.178, 3.35, 16.17], [7.478, 9.403, 21.77], [5.565, 3.016, 19.947], [8.026, 6.204, 19.097], [0.353, 1.289, 15.816], [5.72, 1.666, 23.539], [5.845, 6.117, 19.075], [2.224, 6.914, 23.528], [1.996, 8.824, 17.982], [5.725, 6.917, 23.531], [3.974, 5.621, 23.159], [5.031, 4.376, 18.38], [3.972, 4.148, 21.771], [9.223, 9.72, 23.591], [9.227, 1.664, 23.539], [4.099, 1.453, 19.489], [5.198, 4.938, 16.496], [7.29, 9.529, 19.205], [2.223, 1.662, 23.542], [9.221, 0.319, 16.926], [5.723, 4.476, 23.585], [2.108, 1.402, 16.885], [0.555, 2.588, 17.958], [7.356, 9.681, 17.244], [2.223, 3.031, 22.066], [0.475, 6.873, 21.576], [3.976, 6.874, 21.576], [2.228, 9.719, 23.586], [0.384, 7.378, 14.548], [9.228, 6.915, 23.533], [7.862, 1.922, 17.152], [3.178, 0.173, 18.282], [0.475, 1.621, 21.584], [4.178, 2.496, 17.75], [10.209, 4.886, 16.131], [9.223, 3.033, 22.065], [4.141, 7.171, 19.455], [3.972, 1.622, 21.584], [5.728, 8.285, 22.057], [9.727, 5.38, 19.157], [3.977, 0.369, 23.166], [3.98, 9.401, 21.772], [8.069, 6.585, 17.101], [7.503, 2.291, 19.195], [0.475, 4.148, 21.774], [0.279, 9.789, 14.286], [0.969, 7.118, 17.503], [8.655, 0.533, 14.583], [7.206, 4.127, 18.369], [7.566, 4.179, 15.942], [1.112, 4.793, 18.262], [5.407, 7.218, 15.81], [0.701, 5.857, 11.884], [9.796, 1.286, 9.806], [9.728, 9.033, 16.229], [3.951, 3.929, 14.669], [5.668, 8.52, 19.934], [3.795, 7.921, 17.623], [2.542, 9.295, 13.591], [2.099, 6.903, 13.286], [7.029, 6.049, 14.385], [5.785, 0.895, 16.235], [1.449, 3.291, 11.649], [3.326, 5.33, 18.931], [5.882, 2.744, 15.073]]}, "notes_on_the_results": {"known_limit": "Where our DFT code holds a lanthanide's 4f shell in the core, it uses pslibrary's PAW files with an added f projector. That projector was set by agreement with VASP, so a repeat in VASP isn't wholly independent. "}, "run_times": ["melt and quench of 2 cells with the learned potential PET-MAD, 64 runs (164 atoms): 2,513 to 6,662 s each on 4 vCPUs (AMD EPYC, Intel Xeon).", "r²SCAN relaxation in our DFT code, 128 runs (164 atoms): 166 to 1,082 s each on 16 vCPUs (AMD EPYC, Intel Xeon).", "HSE06 single point in our DFT code, 4 runs (164 atoms): 564 to 1,004 s each on 16 vCPUs (AMD EPYC, Intel Xeon)."]}